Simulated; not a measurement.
{"formula": "Y2MgPt3Ge4", "space_group": "P-4m2", "property": "electric field gradients and quadrupole couplings", "method": {"name": "r²SCAN", "program": "dft", "known_error": "These runs use's own PAW data, which differ from the ground state's."}, "notes": ["The gradients are for atoms at rest. Vzz is the tensor's principal value of largest size. A coupling is the size of eQVzz/h, for the isotope's tabulated quadrupole moment Q (Stone, IAEA, INDC(NDS)-0833, 2021). A site's number counts its element's sites in the structure's order.", "Spin–orbit coupling is left out, which can move the gradients at and beside Pt. In our tests it moved some heavy elements' by next to nothing, and Bi's in Bi₂Se₃ by over half."], "caution": "Some of these results are doubtful; see the notes after them.", "structure": {"cell": {"a": 4.108, "c": 11.079}, "sites": [["Y", "2g", 0, 0.5, 0.2471], ["Mg", "1a", 0, 0, 0], ["Pt", "1b", 0.5, 0.5, 0], ["Pt", "2g", 0, 0.5, 0.6329], ["Ge", "1c", 0.5, 0.5, 0.5], ["Ge", "1d", 0, 0, 0.5], ["Ge", "2g", 0, 0.5, 0.8531]], "relaxed_in": "r²SCAN", "starting_structure": "a calculated one from the Alexandria database"}, "values": {"sites": {"Y": {"Vzz_1e21_V_per_m2": 4.97, "asymmetry": 0.23}, "Mg": {"Vzz_1e21_V_per_m2": -0.31, "asymmetry": 0.0, "isotope": "25Mg", "quadrupole_coupling_size_MHz": 1.47, "highest_NQR_line_MHz": 0.442}, "Pt1": {"Vzz_1e21_V_per_m2": -8.1, "asymmetry": 0.0, "Vzz_axis": "along c"}, "Pt2": {"Vzz_1e21_V_per_m2": -11.7, "asymmetry": 0.08, "Vzz_axis": "along c (towards a neighbouring Ge)"}, "Ge1": {"Vzz_1e21_V_per_m2": -5.77, "asymmetry": 0.0, "isotope": "73Ge", "quadrupole_coupling_size_MHz": 27.3, "highest_NQR_line_MHz": 4.55}, "Ge2": {"Vzz_1e21_V_per_m2": -6.27, "asymmetry": 0.0, "isotope": "73Ge", "quadrupole_coupling_size_MHz": 29.7, "highest_NQR_line_MHz": 4.95}, "Ge3": {"Vzz_1e21_V_per_m2": 3.56, "asymmetry": 0.88, "isotope": "73Ge", "quadrupole_coupling_size_MHz": 16.9, "highest_NQR_line_MHz": 2.63}}}, "ground_state": {"method": "r²SCAN", "program": "dft", "energy_above_hull_meV_per_atom": 49, "magnetic_order": "none"}, "notes_on_the_results": {"notes": ["By Löwdin's projections in the DFT code, Pt1's d orbitals hold 9.11 electrons, and dxy + dx²−y² − (dxz + dyz)/2 − dz² is +0.11, with z along the axis of Vzz; Pt2's d orbitals hold 8.97 electrons, and dxy + dx²−y² − (dxz + dyz)/2 − dz² is +0.02, with z along the axis of Vzz. These counts move charge from anions to cations, so they compare only between sites with like neighbours, and to about 0.03 electron. A positive imbalance makes Vzz more positive, but uneven p orbitals, which aren't counted, often outweigh it.", "The gradient at Pt1 and Pt2 is what is left of large parts that cancel.", "At Y, Mg, Ge1, Ge2 and Ge3, a coarser mesh of k-points may change the gradient by up to a quarter, or by 0.04 × 10²¹ V/m² where it is small.", "We haven't compared a gradient at Pt1 and Pt2 with measurement, so the known error doesn't cover it.", "Where the asymmetry is near 1, Vzz's sign and axis say little."]}, "run_times": {"this_property": ["r²SCAN single point with electric field gradients (10 atoms, 2,000 k-points): 88 s on 4 vCPUs (Intel Xeon).", "r²SCAN single point with electric field gradients on a coarser k-mesh as a check (10 atoms, 968 k-points): 66 s on 4 vCPUs (Intel Xeon).", "r²SCAN single point (10 atoms, 432 k-points): 31 s on 4 vCPUs (AMD EPYC).", "Together these used 12 vCPU-minutes."]}}